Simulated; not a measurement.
{"formula": "Ru2Si3", "space_group": "Pbcn", "property": "relaxed structure and ground state", "method": {"name": "PBEsol", "program": "VASP 6.6.1", "in_general": "The crystal is relaxed with density functional theory in VASP, a plane-wave PAW code, using PBEsol, a GGA functional, with spin. DFT starts from a learned potential's guess (PET-MAD or PET-OMat) where that lies near the starting structure, and from the starting structure too where the guess goes far. A few collinear magnetic orders are tried wherever a moment survives, and the relaxation keeps the starting symmetry unless such an order lowers it. All this is at 0 K, for perfectly ordered crystals, without zero-point energy, spin–orbit coupling, a Hubbard U or long-range dispersion forces. VASP gives the energies, forces and stresses, and our own optimiser moves the atoms and the cell, with the stress corrected for the finite cutoff."}, "values": {"volume_Å3_per_atom": 13.6, "density_g_per_cm3": 6.99, "formation_energy_eV_per_atom": -0.694, "band_gap_eV": 0.55, "least_direct_gap_eV": 0.55, "magnetic_order": "none"}, "structure": {"cell": {"a": 11.026, "b": 8.94, "c": 5.519}, "sites": [["Ru", "4c", 0, 0.0408, 0.25], ["Ru", "4c", 0, 0.5751, 0.25], ["Ru", "8d", 0.2461, 0.1874, 0.2355], ["Si", "8d", 0.0735, 0.2072, 0.944], ["Si", "8d", 0.1302, 0.3927, 0.394], ["Si", "8d", 0.1803, 0.063, 0.5865]], "relaxed_in": "PBEsol", "starting_structure": "a calculated one from the Materials Project", "before_relaxation": {"space_group": "Pbcn", "cell": {"a": 11.091, "b": 8.951, "c": 5.543}, "sites": [["Ru", "4c", 0, 0.0399, 0.25], ["Ru", "4c", 0, 0.5762, 0.25], ["Ru", "8d", 0.2456, 0.1878, 0.2369], ["Si", "8d", 0.0741, 0.2056, 0.9418], ["Si", "8d", 0.1321, 0.3962, 0.3963], ["Si", "8d", 0.1797, 0.0628, 0.5868]]}}, "notes_on_the_results": {"notes": ["Relaxed Ru₂Si₃: space group Pbcn, 40 atoms in the primitive cell, 13.60 Å³ per atom, 6.99 g/cm³", "Neighbours: Ru1 has 8 Si at 2.37 to 2.73 Å and 4 Ru (2 at 2.85 and 2 at 3.01 Å). Ru2 has 6 Si (2 at 2.31, 2 at 2.36 and 2 at 2.45 Å) and 4 Ru (2 at 2.98 and 2 at 3.07 Å). Ru3 has 7 Si at 2.35 to 2.51 Å and 4 Ru (3 at 2.98 and 1 at 3.01 Å). Si1 has 5 Ru at 2.36 to 2.59 Å and 3 Si (1 at 2.63, 1 at 2.69 and 1 at 2.80 Å). Si2 has 4 Ru at 2.31 to 2.45 Å and 2 Si at 2.72 and 2.80 Å. Si3 has 5 Ru at 2.35 to 2.73 Å and 4 Si (1 at 2.63, 1 at 2.72 and 2 at 2.80 Å).", "Formation energy: −0.694 eV per atom, from hcp Ru (space group P6_3/mmc) and Si (space group Fd-3m).", "Magnetism: no moments survive from a start with parallel spins.", "Band gap (PBEsol): 0.55 eV, direct, at Γ."]}, "run_times": {"this_calculation": ["The learned potential PET-MAD, first guess at the structure, which DFT may not use (40 atoms): 13 s on 4 vCPUs (AMD EPYC).", "VASP, PBEsol single point, 3 runs (40 atoms): from 2.9 min (54 k-points) to 7.0 min (64 k-points) on 32 vCPUs, summing to 13 min.", "The learned potential PET-OMat, finite-difference Hessian to precondition DFT's relaxation (40 atoms): 16 s on 4 vCPUs (AMD EPYC).", "VASP, PBEsol relaxation (40 atoms, 24 k-points, 5 steps): 9.4 min on 32 vCPUs (Intel Xeon).", "VASP, PBEsol single point with band energies (40 atoms, 54 k-points, bands at 73 k-points): 14 min on 32 vCPUs (AMD EPYC).", "Together these used 20 vCPU-hours."]}}